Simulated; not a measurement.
{"formula": "DyNiSb", "space_group": "F-43m", "property": "relaxed structure and ground state", "method": {"name": "vdW-DF2", "program": "VASP 6.6.1", "in_general": "The crystal is relaxed with density functional theory in VASP, a plane-wave PAW code, using vdW-DF2, a nonlocal van der Waals functional, with spin. DFT starts from a learned potential's guess (PET-MAD or PET-OMat) where that lies near the starting structure, and from the starting structure too where the guess goes far. A few collinear magnetic orders are tried wherever a moment survives, and the relaxation keeps the starting symmetry unless such an order lowers it. All this is at 0 K, for perfectly ordered crystals, without zero-point energy, spin–orbit coupling or a Hubbard U. VASP gives the energies, forces and stresses, and our own optimiser moves the atoms and the cell, with the stress corrected for the finite cutoff.", "caveats": ["Holding 4f in the core can leave false steps in formation energy against La and Lu, which keep it in the valence. We haven't measured them in vdW-DF2. A frozen 4f shell overstates the lanthanides' contraction. In our r²SCAN tests against measured cells, insulators' volumes were typically 2% too large with Pr or Nd and 1 to 2% too small with Dy to Tm, against 0.5% too large with Y, La or Lu.", "Our PAW files hold the 4f electrons of Dy in the core, as those of a trivalent ion, so its 4f moments and levels are left out unless a method treats that shell by name."]}, "notes": ["Dy is calculated as trivalent, with its 4f electrons held in the core, so their moment and levels are left out.", "Holding 4f in the core can leave false steps in formation energy against La and Lu, which keep it in the valence. We haven't measured them in vdW-DF2. A frozen 4f shell overstates the lanthanides' contraction. In our r²SCAN tests against measured cells, insulators' volumes were typically 2% too large with Pr or Nd and 1 to 2% too small with Dy to Tm, against 0.5% too large with Y, La or Lu."], "values": {"volume_Å3_per_atom": 23.23, "density_g_per_cm3": 8.17, "formation_energy_eV_per_atom": -0.809, "band_gap_eV": 0.26, "least_direct_gap_eV": 0.89, "magnetic_order_without_4f_moments": "none"}, "structure": {"cell": {"a": 6.532}, "sites": [["Dy", "4a", 0, 0, 0], ["Ni", "4c", 0.25, 0.25, 0.25], ["Sb", "4b", 0.5, 0.5, 0.5]], "relaxed_in": "vdW-DF2", "starting_structure": "a measured one from the Crystallography Open Database", "before_relaxation": {"space_group": "F-43m", "cell": {"a": 6.308}, "sites": [["Dy", "4a", 0, 0, 0], ["Ni", "4c", 0.25, 0.25, 0.25], ["Sb", "4b", 0.5, 0.5, 0.5]]}}, "measured": ["Measured at an unlisted temperature: a = 6.308 Å (Proc. Rare Earth Res. Conf., 11th 2, 642, 1974; COD 1524279). The relaxed volume is 11.0% larger."], "notes_on_the_results": {"notes": ["Relaxed DyNiSb: space group F-43m, 3 atoms in the primitive cell, 23.23 Å³ per atom, 8.17 g/cm³", "Neighbours: Dy has 4 Ni at 2.83 Å and 6 Sb at 3.27 Å. Ni has 4 Sb at 2.83 Å and 4 Dy at 2.83 Å. Sb has 4 Ni at 2.83 Å and 6 Dy at 3.27 Å.", "Formation energy: −0.809 eV per atom, from hcp Dy (space group P6_3/mmc), ferromagnetic fcc Ni (space group Fm-3m) and rhombohedral Sb (space group R-3m).", "Magnetism: no moments survive from a start with parallel spins. Dy's 4f moment is left out, since its 4f electrons are held in the core.", "Band gap (vdW-DF2): 0.26 eV, indirect, from Γ to X. The least direct gap is 0.89 eV, at Γ."]}, "run_times": {"this_calculation": ["VASP, vdW-DF2 single point, 5 runs (3 atoms): from 18 s (7×7×7 k-mesh) to 36 s (8×8×8 k-mesh) on 16 vCPUs, summing to 2.2 min.", "The learned potential PET-OMat, finite-difference Hessian to precondition DFT's relaxation (3 atoms): 11 s on 4 vCPUs (AMD EPYC).", "VASP, vdW-DF2 relaxation (3 atoms, 5×5×5 k-mesh, 3 steps): 60 s on 16 vCPUs (Intel Xeon).", "VASP, vdW-DF2 single point with band energies (3 atoms, 7×7×7 k-mesh, bands at 79 k-points): 35 s on 16 vCPUs (AMD EPYC).", "Together these used 62 vCPU-minutes."]}}